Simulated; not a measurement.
{"material": "amorphous SiO₂/largely crystalline HfO₂ with an oxide layer of 75% Ra and 25% Y", "family": "dipole layers between amorphous silica and largely crystalline hafnia", "design": {"dopant": "Ra", "codopant": "Y", "share": 25}, "added_cations_1e14_per_cm2": {"Ra": 5.44, "Y": 1.81}, "method": "Learned potentials made this structure. NEP89 quenched the two films, and PET-MAD relaxed them, and then, with every mass set to 25 u, melted the middle of the stack at 5000 K, held it at 3200 K for 4.5 ps, cooled it to 1400 K in 9 ps and then to 100 K, and relaxed it. r²SCAN at 500 eV (PAW, Γ point, dipole correction) then relaxed it for up to 12 steps, towards 0.12 eV/Å. Atoms tagged 0 stayed where the potentials put them, and those tagged 2 moved as one body. The undoped stacks' and crystalline oxides' values were calculated beforehand in the DFT code, with the same PAW files. A threshold shift is the vacuum step of a blank, which is the same stack with a layer of HfO₂, less this stack's.", "check_against_measurements": "This method missed its check: for six elements, differences between mean shifts were 0.32 V off, where 0.25 was allowed and predicting no change gives 0.44. That supports a large change's direction, and not its size. The other quantities are unchecked. No measured shift was compared for Ra. Measured with Y alone, in other stacks: −0.14 V for 0.1 nm of its oxide, and −0.22 V for 0.7 nm (Zheng et al., IEEE Transactions on Electron Devices, 2022).", "limits": "There is no silicon channel, gate metal or fixed charge, and the layer was put at the interface by hand. The potentials have no explicit long-range electrostatics. PET-MAD's energies favour large dipoles more than r²SCAN's do, so it probably exaggerates differences between layers. The slab's free faces can set its gap. The melt's height is fixed by an assumed volume for each oxide, which the added thickness mostly repeats.", "note": "This is one small glass. Its step scatters from glass to glass by 0.6 to 1.2 V, depending on the layer, so only the mean of many is a prediction. A state's shares are as the DFT code divides it among the atoms, and another division would give other shares.", "zero_of_the_shifts": "The blank only adds HfO₂ to HfO₂, which should shift nothing, yet its vacuum step lies 0.26 ± 0.05 V from that of the stack with no layer, for an unknown cause. So the zero of these shifts is unsure by about that much, and those from the blank were mostly more negative than the measured ones.", "threshold_shift_of_all_cells_V": {"mean": -0.952, "standard_error": 0.089, "cells": 128, "mean_from_the_stack_with_no_layer": -0.687}, "r2SCAN": {"vacuum_step_hafnia_less_silica_eV": -1.744, "slab_gap_eV": 3.791, "highest_filled_state_shares": {"Si": 0.0, "O": 0.95, "Hf": 0.04, "Ra": 0.01, "Y": 0.0}, "lowest_empty_state_shares": {"Si": 0.0, "O": 0.42, "Hf": 0.54, "Ra": 0.04, "Y": 0.0}, "threshold_shift_V": -0.034, "largest_force_left_eV_per_angstrom": 0.391, "dopants": {"Ra": {"effective_coordination_number": 6.72, "oxygen_bond_angstrom": 2.854, "share_of_its_oxygens_on_Si": 0.29, "share_of_its_oxygens_on_Hf": 0.79}, "Y": {"effective_coordination_number": 4.79, "oxygen_bond_angstrom": 2.228, "share_of_its_oxygens_on_Si": 0.45, "share_of_its_oxygens_on_Hf": 0.55}}, "Si_O_Si_bridges": 44, "oxygens_on_one_Si": 8, "O_O_bonds": 0}, "structure_from_the_learned_potentials": {"cell_angstrom": [10.5, 10.5, 30.0], "elements": "Si O O Si O O O O O O O O O O Si O O O O Si O Si O Si O O O Si O O Si O Si Si O O O O O Si O O Si Si Si Si Si O O O O O O Si Si O O O Si Si Si Si O O O O O O Si Si O O O O O Hf O O Hf Hf O O O Hf Hf O Hf O Hf O O Hf O O O O O O O O O O Hf Hf O Hf O Hf Hf Hf O O Hf O O O O O O O O Hf O O O O O O Hf O O Hf O Hf Hf O Hf O Hf Hf Hf O O O Ra O O O Ra Y O O O Ra O Ra Ra O Ra Y O", "tags": "01100000110010110111111101010010011001101110101111100110110000110000011012222112121222122211122222122121112111112111221112112121122211112221212211111111111111111", "positions_angstrom": [[5.218, 5.362, 8.115], [1.85, 5.918, 11.534], [8.076, 3.957, 9.318], [4.324, 3.213, 6.226], [1.137, 1.319, 6.042], [6.629, 0.207, 6.244], [0.399, 10.289, 8.196], [4.559, 6.758, 7.556], [1.846, 3.531, 10.419], [0.521, 2.102, 14.879], [2.836, 3.386, 5.584], [2.194, 7.564, 6.772], [0.86, 7.971, 9.982], [7.838, 1.337, 8.362], [1.234, 2.424, 9.385], [10.236, 5.493, 10.054], [4.456, 1.588, 6.355], [9.072, 9.342, 9.823], [8.948, 2.87, 13.491], [7.923, 3.342, 12.288], [5.539, 5.758, 9.687], [4.736, 9.5, 9.422], [4.524, 9.974, 10.951], [4.135, 0.029, 12.45], [0.028, 6.51, 5.624], [1.14, 3.852, 13.003], [10.154, 7.907, 7.777], [0.539, 6.647, 10.836], [5.563, 3.87, 5.35], [4.366, 4.037, 7.649], [1.182, 0.441, 11.587], [4.326, 9.26, 6.404], [7.028, 4.199, 6.052], [8.905, 5.34, 9.114], [7.969, 6.623, 9.356], [3.38, 8.829, 8.768], [7.637, 2.713, 6.26], [5.918, 8.388, 9.332], [2.504, 0.239, 12.523], [1.472, 2.885, 6.321], [3.69, 4.068, 12.324], [9.961, 7.058, 12.073], [6.551, 7.057, 10.001], [0.607, 7.782, 6.454], [2.158, 4.311, 11.775], [0.201, 0.11, 6.575], [9.142, 6.024, 13.117], [6.365, 3.528, 12.694], [0.288, 9.667, 11.947], [8.485, 4.884, 12.13], [4.595, 3.305, 14.663], [1.792, 2.91, 7.912], [9.182, 0.542, 6.263], [4.835, 3.063, 13.112], [8.501, 2.393, 9.463], [9.522, 5.233, 7.673], [4.715, 1.55, 12.56], [1.661, 0.999, 10.123], [10.381, 8.952, 9.009], [7.81, 1.194, 6.76], [5.103, 0.162, 6.796], [3.623, 8.076, 7.343], [10.115, 2.379, 9.322], [8.07, 2.236, 11.068], [5.194, 0.178, 8.404], [0.514, 9.245, 5.74], [6.644, 5.122, 7.347], [0.252, 3.848, 5.848], [9.777, 5.136, 6.086], [0.066, 2.646, 13.418], [9.26, 0.397, 16.654], [8.309, 4.967, 5.364], [10.182, 4.254, 20.624], [5.35, 8.476, 22.825], [5.352, 5.757, 22.641], [1.854, 7.011, 24.222], [1.853, 5.758, 22.641], [5.209, 2.796, 20.108], [8.634, 5.965, 20.558], [5.348, 1.756, 24.214], [1.809, 5.447, 18.97], [3.599, 0.463, 24.579], [3.946, 6.795, 20.631], [7.1, 9.594, 23.111], [0.101, 4.349, 23.128], [1.848, 3.231, 22.832], [5.637, 0.849, 20.432], [7.097, 2.903, 24.648], [8.847, 1.756, 24.217], [8.85, 3.234, 22.836], [10.355, 7.055, 20.728], [5.666, 6.64, 17.231], [7.502, 1.357, 19.866], [7.1, 8.158, 24.644], [1.844, 0.507, 22.627], [8.854, 5.762, 22.647], [8.847, 0.509, 22.628], [1.852, 8.478, 22.824], [3.792, 6.405, 16.594], [0.098, 2.903, 24.65], [5.349, 0.505, 22.627], [7.088, 5.627, 16.29], [3.6, 4.346, 23.121], [1.896, 6.557, 20.6], [1.892, 8.114, 19.303], [5.296, 8.241, 20.464], [3.602, 8.159, 24.643], [2.176, 7.315, 17.543], [0.001, 4.652, 18.4], [8.998, 6.184, 15.985], [6.825, 9.603, 20.947], [5.411, 5.171, 18.57], [5.351, 7.01, 24.223], [6.859, 6.866, 20.479], [5.298, 8.254, 18.445], [3.406, 4.357, 21.091], [7.097, 0.461, 24.584], [3.604, 5.714, 24.596], [4.034, 9.79, 20.954], [9.236, 2.87, 18.59], [2.548, 8.991, 16.574], [3.601, 9.594, 23.107], [7.32, 4.293, 20.999], [8.9, 5.828, 18.551], [7.101, 5.715, 24.601], [6.121, 8.288, 15.919], [8.851, 8.481, 22.833], [10.382, 1.051, 20.381], [9.02, 2.394, 20.569], [5.351, 3.23, 22.829], [0.108, 5.715, 24.604], [1.847, 1.756, 24.215], [8.084, 6.868, 14.0], [5.261, 4.846, 20.501], [7.765, 9.634, 15.674], [10.158, 5.646, 14.312], [0.102, 9.596, 23.109], [0.096, 0.461, 24.584], [8.853, 7.013, 24.229], [10.077, 2.228, 16.752], [7.1, 4.348, 23.126], [0.29, 1.642, 12.208], [3.598, 2.904, 24.644], [0.105, 8.159, 24.643], [5.354, 7.04, 13.55], [0.561, 6.333, 16.877], [4.831, 0.595, 18.643], [1.203, 2.9, 17.666], [2.37, 1.894, 20.101], [8.633, 8.982, 11.849], [8.437, 9.811, 13.869], [6.413, 0.472, 16.218], [9.607, 4.155, 16.472], [9.26, 9.444, 19.223], [6.861, 7.497, 11.524], [6.444, 2.823, 17.53], [2.393, 4.253, 15.554], [8.964, 8.154, 16.456], [0.73, 9.403, 14.641], [4.705, 9.814, 16.892], [4.544, 9.521, 13.604]]}, "structure_after_r2SCAN": {"cell_angstrom": [10.5, 10.5, 30.0], "elements": "Si O O Si O O O O O O O O O O Si O O O O Si O Si O Si O O O Si O O Si O Si Si O O O O O Si O O Si Si Si Si Si O O O O O O Si Si O O O Si Si Si Si O O O O O O Si Si O O O O O Hf O O Hf Hf O O O Hf Hf O Hf O Hf O O Hf O O O O O O O O O O Hf Hf O Hf O Hf Hf Hf O O Hf O O O O O O O O Hf O O O O O O Hf O O Hf O Hf Hf O Hf O Hf Hf Hf O O O Ra O O O Ra Y O O O Ra O Ra Ra O Ra Y O", "tags": "01100000110010110111111101010010011001101110101111100110110000110000011012222112121222122211122222122121112111112111221112112121122211112221212211111111111111111", "positions_angstrom": [[5.218, 5.362, 8.115], [1.869, 5.928, 11.476], [8.068, 3.958, 9.295], [4.324, 3.213, 6.226], [1.137, 1.319, 6.042], [6.629, 0.207, 6.244], [0.399, 10.289, 8.196], [4.559, 6.758, 7.556], [1.89, 3.536, 10.372], [0.528, 2.132, 14.784], [2.836, 3.386, 5.584], [2.194, 7.564, 6.772], [0.887, 7.961, 9.932], [7.838, 1.337, 8.362], [1.235, 2.429, 9.376], [10.251, 5.467, 10.022], [4.456, 1.588, 6.355], [9.039, 9.324, 9.763], [8.924, 2.883, 13.443], [7.889, 3.363, 12.254], [5.538, 5.751, 9.677], [4.735, 9.501, 9.431], [4.526, 9.97, 10.965], [4.11, 0.042, 12.462], [0.028, 6.51, 5.624], [1.071, 3.872, 12.887], [10.154, 7.907, 7.777], [0.551, 6.641, 10.783], [5.563, 3.87, 5.35], [4.366, 4.037, 7.649], [1.178, 0.435, 11.527], [4.326, 9.26, 6.404], [7.028, 4.199, 6.052], [8.9, 5.337, 9.111], [7.966, 6.62, 9.346], [3.38, 8.829, 8.768], [7.637, 2.713, 6.26], [5.912, 8.388, 9.307], [2.481, 0.244, 12.491], [1.472, 2.885, 6.321], [3.657, 4.081, 12.35], [9.956, 7.067, 11.972], [6.542, 7.057, 9.984], [0.607, 7.782, 6.454], [2.154, 4.32, 11.73], [0.201, 0.11, 6.575], [9.134, 6.057, 13.022], [6.335, 3.563, 12.674], [0.276, 9.66, 11.814], [8.455, 4.899, 12.068], [4.606, 3.324, 14.672], [1.792, 2.91, 7.912], [9.182, 0.542, 6.263], [4.816, 3.071, 13.121], [8.495, 2.398, 9.458], [9.522, 5.233, 7.673], [4.691, 1.564, 12.561], [1.689, 1.009, 10.079], [10.381, 8.952, 9.009], [7.81, 1.194, 6.76], [5.103, 0.162, 6.796], [3.623, 8.076, 7.343], [10.113, 2.39, 9.318], [8.034, 2.247, 11.044], [5.194, 0.178, 8.404], [0.514, 9.245, 5.74], [6.644, 5.122, 7.347], [0.252, 3.848, 5.848], [9.777, 5.136, 6.086], [0.043, 2.651, 13.332], [9.072, 0.616, 16.458], [8.309, 4.967, 5.364], [9.946, 4.447, 20.307], [5.112, 8.535, 22.411], [5.114, 5.816, 22.227], [1.616, 7.07, 23.808], [1.615, 5.817, 22.227], [5.104, 2.763, 19.661], [8.358, 6.076, 20.111], [5.11, 1.815, 23.8], [1.682, 5.756, 18.91], [3.361, 0.522, 24.165], [3.531, 7.013, 20.574], [6.862, 9.653, 22.697], [-0.137, 4.408, 22.714], [1.61, 3.29, 22.418], [5.544, 0.818, 19.954], [6.859, 2.962, 24.234], [8.609, 1.815, 23.802], [8.612, 3.293, 22.421], [9.95, 7.322, 20.482], [5.541, 6.67, 17.14], [7.411, 1.33, 19.534], [6.862, 8.217, 24.23], [1.606, 0.566, 22.213], [8.616, 5.821, 22.233], [8.609, 0.568, 22.214], [1.614, 8.537, 22.41], [3.84, 6.583, 16.086], [-0.14, 2.962, 24.236], [5.111, 0.564, 22.212], [7.041, 5.775, 16.145], [3.362, 4.405, 22.707], [1.507, 7.043, 20.375], [1.477, 8.472, 18.98], [4.908, 8.283, 20.054], [3.364, 8.218, 24.229], [2.302, 7.562, 17.365], [0.045, 4.811, 18.209], [9.002, 6.343, 15.888], [6.566, 9.524, 20.546], [4.907, 5.02, 18.103], [5.113, 7.069, 23.809], [6.487, 6.839, 19.523], [4.35, 8.12, 18.113], [3.275, 4.267, 20.713], [6.859, 0.52, 24.169], [3.366, 5.773, 24.182], [3.772, 9.894, 20.552], [9.02, 3.089, 18.286], [2.416, 9.168, 16.293], [3.363, 9.653, 22.693], [7.098, 4.417, 20.598], [8.936, 6.049, 18.189], [6.863, 5.774, 24.187], [6.205, 8.424, 16.042], [8.613, 8.54, 22.419], [10.247, 1.206, 19.996], [8.843, 2.473, 20.184], [5.113, 3.289, 22.415], [-0.13, 5.774, 24.19], [1.609, 1.815, 23.801], [8.091, 6.964, 13.852], [5.03, 4.71, 20.029], [7.73, 9.833, 15.496], [10.15, 5.7, 14.205], [-0.136, 9.655, 22.695], [-0.142, 0.52, 24.17], [8.615, 7.072, 23.815], [10.019, 2.397, 16.61], [6.862, 4.407, 22.712], [0.261, 1.626, 12.142], [3.36, 2.963, 24.23], [-0.133, 8.218, 24.229], [5.429, 6.915, 13.617], [0.707, 6.464, 16.66], [4.855, 0.461, 18.182], [1.127, 3.063, 17.577], [2.283, 1.84, 19.806], [8.587, 8.966, 11.788], [8.362, 9.932, 13.684], [6.264, 0.605, 15.699], [9.663, 4.304, 16.259], [9.182, 9.478, 18.872], [6.821, 7.491, 11.497], [6.322, 2.887, 16.955], [2.271, 4.485, 15.352], [9.034, 8.323, 16.217], [0.584, 9.581, 14.54], [4.586, 9.864, 16.3], [4.5, 9.553, 13.652]]}, "run_times": ["melt and quench of 2 cells with the learned potential PET-MAD, 64 runs (161 atoms): 4,298 to 8,013 s each on 4 vCPUs (AMD EPYC).", "r²SCAN relaxation, 128 runs (161 atoms): 317 to 2,439 s each on 16 vCPUs (AMD EPYC, Intel Xeon).", "HSE06 single point, 4 runs (161 atoms): 705 to 939 s each on 16 vCPUs (AMD EPYC, Intel Xeon)."]}